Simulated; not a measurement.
{"formula": "SrCa3Cu2O6", "space_group": "Cm", "property": "refractive index and optical absorption", "method": {"name": "r²SCAN by independent particles, moved to HSE06's gap, without excitons, local fields, phonons or spin–orbit coupling", "program": "dft", "known_error": "We have no test on magnets, and in our tests on 54 other crystals with direct gaps over 1.2 eV, it missed the refractive index measured below the gap by 3% on average."}, "notes": ["The onsets share the error of HSE06's gap. In our tests on nine magnetic oxides of copper, HSE06's gap was always wider than the measured one, by 1.4 eV on average.", "The remaining notes are on the crystal's structure and ground state.", "r²SCAN can choose the wrong magnetic order, or give one to a crystal that really has none."], "caution": "Some of these results are doubtful; see the notes after them.", "structure": {"cell": {"a": 12.707, "b": 3.81, "c": 6.638, "beta": 105.09}, "sites": [["Sr", "2a", 0, 0, 0], ["Ca", "2a", -0.0013, 0, 0.4995], ["Ca", "2a", 0.2966, 0, 0.1508], ["Ca", "2a", 0.2977, 0, 0.6468], ["Cu", "2a", 0.6478, 0, 0.8145], ["Cu", "2a", 0.6495, 0, 0.334], ["O", "2a", 0.1521, 0, 0.3342], ["O", "2a", 0.151, 0, 0.816], ["O", "2a", 0.4887, 0, 0.2563], ["O", "2a", 0.4881, 0, 0.7321], ["O", "2a", 0.8043, 0, 0.9033], ["O", "2a", 0.8082, 0, 0.4039]], "relaxed_in": "r²SCAN", "starting_structure": "a calculated one from the Materials Project"}, "values": {"refractive_index_at_long_wavelengths": 2.1, "electronic_permittivity": 4.46, "refractive_index_at_589_nm": 2.21, "refractive_index_at_589_nm_by_polarisation": {"along c": 1.88, "perpendicular to the bc plane": 2.03, "along b": 2.71}, "birefringence_at_long_wavelengths": 0.601, "birefringence_at_589_nm": 0.833, "abbe_number": 11, "onset_of_direct_absorption_at_1_per_μm_eV": 3.47, "onset_above_band_gap_eV": 0.26, "onset_of_direct_absorption_at_10_per_μm_eV": 3.59, "direct_absorption_at_589_nm_per_μm": 0, "efficiency_of_an_ideal_solar_cell_0.5_μm_thick_by_direct_absorption_percent": 1.2}, "ground_state": {"method": "r²SCAN", "program": "dft", "energy_above_hull_meV_per_atom": 11, "magnetic_order": "antiferromagnetic"}, "notes_on_the_results": {"notes": ["Every transition is moved up by 2.30 eV, which makes the least direct gap 3.43 eV, as in HSE06. The band gap in HSE06 is 3.21 eV, and without phonons nothing is absorbed between the two.", "The transition across r²SCAN's least direct gap is weak: its Kane energy 2|p|²/m is 0.01 eV, as a mean over polarisations. The first transition at that point whose mean Kane energy is 1 eV or more lies 0.20 eV higher.", "Some polarisation reaches 1 per μm at 3.46 eV, and at 4.77 eV all of them do, a spread of 1.31 eV. The first polarisation lies at 45° from a and the last along a, 46° apart.", "Up to 10 eV, the mean ε₂, smoothed, has peaks of 13 at 3.7 eV, 1.0 at 5.1 eV and 4.7 at 6.9 eV.", "The mean indices, the absorption, its onsets and the efficiency are from n and k averaged over the three principal polarisations, whose permittivities are the eigenvalues of the complex tensor. The electronic permittivity is the mean of those eigenvalues in the static limit, and so needn't be the mean index squared.", "The shift exceeds the gap that it corrects, so the strength of the absorption near the edge is uncertain. Where that absorption is strong, the index is uncertain too, even at long wavelengths. In a magnet one shift for all transitions is crude, and those within an ion's own shell, which colour many such crystals, are missing.", "The remaining notes are on the crystal's structure and ground state.", "Without a U, the gap in r²SCAN of a compound with moments on an open d shell can be several times too narrow."]}, "run_times": {"this_property": ["HSE06 single point with band energies (24 atoms, 24 k-points, bands at 9 k-points, spin-polarised): 2.0 min on 16 vCPUs (AMD EPYC).", "r²SCAN single point with independent-particle optics, 2 runs (24 atoms, 140 k-points, spin-polarised): 1.9 min (1 k-point for the optics, 71 empty bands) and 87 min (109 empty bands) on 16 vCPUs (AMD EPYC).", "Together these used 24 vCPU-hours."]}}